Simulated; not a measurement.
{"formula": "ZnNiO2", "space_group": "R-3m", "property": "dielectric response", "method": {"name": "r²SCAN+U (U = 2.4 eV on Ni) finite displacements for the vibrations and the Born charges, by forces and Berry phases, and HSE06 perturbation theory for the electronic permittivity, at 0 K, in its magnetic order", "program": "dft", "known_error": "In our tests of this method on magnetic insulators in which HSE06 gave a value, most of them with a U, the electronic permittivity was typically 5% from the measured one (12 crystals, whose mean errors reached 10%), and the static one typically 7% (15, many measured at room temperature, whose mean errors reached 21%)."}, "notes": ["The indices and the reflectance, at normal incidence, hold well below the gap and above the vibrations, and the polarisability is by Clausius and Mossotti's relation. A single permittivity is a mean over directions, and the single index and the reflectance follow from the mean electronic permittivity. The principal indices are listed lowest first, and the birefringence is their spread.", "Tensors have x along a and y in the plane of a and b, and a Born tensor is that of the atom at its site's listed position, with a row for each direction of the field.", "The listed frequencies are harmonic, at Γ and transverse, with each degenerate set given once. Stability away from Γ wasn't calculated.", "The remaining notes are on the crystal's structure and ground state.", "In our tests on oxides of divalent Mn or Ni, the gap in r²SCAN with a U was mostly too narrow, by up to 1.8 eV.", "r²SCAN+U can choose the wrong magnetic order, or give one to a crystal that really has none."], "caution": "Some of these results are doubtful; see the notes after them.", "values": {"static_permittivity": 16.8, "electronic_permittivity": 4.67, "ionic_permittivity": 12.1, "refractive_index": 2.16, "principal_refractive_indices": [2.159, 2.159, 2.168], "birefringence": 0.009, "reflectance_below_the_gap": 0.135, "electronic_polarisability_Å3_per_formula_unit": 4.97, "static_permittivity_tensor": [[16.9, 0, 0], [0, 16.9, 0], [0, 0, 16.5]], "electronic_permittivity_tensor": [[4.66, 0, 0], [0, 4.66, 0], [0, 0, 4.7]], "born_charges_e": [{"site": "Zn", "mean": 2.47, "tensor": [[2.41, 0, 0], [0, 2.41, 0], [0, 0, 2.57]]}, {"site": "Ni", "mean": 2.13, "tensor": [[2.16, 0, 0], [0, 2.16, 0], [0, 0, 2.05]]}, {"site": "O", "mean": -2.3, "tensor": [[-2.29, 0, 0], [0, -2.29, 0], [0, 0, -2.31]]}], "infrared_active_frequencies_cm-1": [155, 284, 330, 336], "permittivity_that_each_adds": [2.04, 2.5, 6.13, 1.45], "other_optical_frequencies_cm-1": [287, 538], "highest_polar_longitudinal_frequency_cm-1": 578}, "structure": {"cell": {"a": 2.991, "c": 14.633}, "sites": [["Zn", "3a", 0, 0, 0], ["Ni", "3b", 0, 0, 0.5], ["O", "6c", 0, 0, 0.2488]], "relaxed_in": "r²SCAN+U (U = 2.4 eV on Ni)", "starting_structure": "a calculated one from the Alexandria database"}, "ground_state": {"method": "r²SCAN+U", "program": "dft", "energy_above_hull_meV_per_atom": 61, "magnetic_order": "antiferromagnetic"}, "notes_on_the_results": {"notes": ["Perturbation theory here doesn't take r²SCAN with spin, so the electronic permittivity is HSE06's, on the same structure. The field's k-mesh was a little too coarse. So HSE06's response is corrected by half of the change that PBEsol+U shows from that mesh to a converged one, since HSE06's electronic permittivity changed by about that share in our tests. Uncorrected, the mean electronic permittivity is 4.65.", "Of the 12.1 that the ions add to the mean permittivity, 6.13 comes from the vibration at 330 cm⁻¹ (kinetic energy 74% O and 24% Ni), 2.50 from that at 284 cm⁻¹ (51% Zn and 42% O) and 2.04 from that at 155 cm⁻¹ (56% Zn and 38% Ni). The polar vibrations' mean frequency, weighted by what each adds and taken over inverse squares, is 256 cm⁻¹.", "The lowest optical vibration's kinetic energy is 56% Zn and 38% Ni, and the highest one's 100% O.", "The structure's symmetry forbids piezoelectricity.", "For comparison, the crystal was relaxed again and calculated wholly in PBEsol, with a U of 6.2 eV on Ni. Its volume there is 0.3% smaller. That gives a mean electronic permittivity of 5.58 and a static one of 18.3, with the lowest vibration at 152 cm⁻¹. That relaxation, and any run in PBEsol with phonons or Berry phases, count in this record's times, but not in its values."]}, "run_times": {"this_property": ["r²SCAN+U finite-difference Γ-point phonons with their ground state (8 atoms, 196 k-points, spin-polarised): 2.7 min on 16 vCPUs (AMD EPYC).", "r²SCAN+U single point with Berry-phase polarisation, 5 runs (8 atoms, 10×10×10 k-mesh, spin-polarised): 33 to 99 s each on 16 vCPUs (AMD EPYC), summing to 6.2 min.", "HSE06 single point (8 atoms, 100 k-points, spin-polarised): 12 s on 16 vCPUs (AMD EPYC).", "HSE06 DFPT permittivity and Born charges with their ground state (8 atoms, 100 k-points, spin-polarised): 18 min on 16 vCPUs (AMD EPYC).", "PBEsol+U single point, 3 runs (8 atoms, spin-polarised): from 6 s (128 k-points) to 11 s (675 k-points) on 4 vCPUs (AMD EPYC), summing to 28 s.", "PBEsol+U single point with band energies, 4 runs (8 atoms, 675 k-points, spin-polarised): from 10 s (bands at 17 k-points) to 14 s (bands at 89 k-points) on 4 vCPUs (AMD EPYC), summing to 49 s.", "PBEsol+U DFPT permittivity and Born charges with their ground state (8 atoms, 100 k-points, spin-polarised): 2.0 min on 4 vCPUs (AMD EPYC).", "PBEsol+U DFPT permittivity and Born charges with their ground state (8 atoms, 196 k-points, 448-point k-mesh for the field's response in a reduced basis, 3,360-point k-mesh for the sum of the electric susceptibility, spin-polarised): 4.2 min on 16 vCPUs (AMD EPYC).", "PBEsol+U relaxation (8 atoms, 128 k-points, spin-polarised, 5 steps): 9 s on 4 vCPUs (AMD EPYC).", "PBEsol+U DFPT Γ-point phonons, permittivity and Born charges with their ground state (8 atoms, 196 k-points, 448-point k-mesh for the field's response in a reduced basis, 3,360-point k-mesh for the sum of the electric susceptibility, spin-polarised): 6.2 min on 16 vCPUs (AMD EPYC).", "Together these used 10 vCPU-hours."]}}